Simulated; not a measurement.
{"formula": "La2In3Si", "space_group": "Pmm2", "property": "relaxed structure and formation energy", "method": {"name": "r²SCAN", "program": "dft", "known_error": "On alloys and other crystals with few anions or none in our tests, it missed measured formation enthalpies by 0.05 eV per atom and volumes by 1.5% on average. Its competing phases and elements may have used any of our builds. Put on one zero, their energies agreed within 0.13 meV per atom in nine of ten, but about one magnetic run in fifty ended in another state."}, "notes": ["A learned potential took the relaxation's first steps, and DFT finished it. No distortion of lower symmetry was looked for, except any that an order of spins or orbitals brings, so the crystal may be unstable against one.", "The hull is built from a list of measured and predicted phases of these elements, in the same method. Most of those were relaxed by a learned potential and then loosely by DFT, which in a few left the potential's cell as it was.", "The states at the Fermi level are averaged over about 0.1 eV.", "A label such as La1 counts that element's sites, in the structure's order.", "The formation energy is relative to double hcp La, tetragonal In and diamond Si.", "Our list of phases has no other structure of this formula, so none was compared."], "values": {"formation_energy_eV_per_atom": -0.625, "energy_above_hull_meV_per_atom": 63, "cohesive_energy_eV_per_atom": 3.91, "band_gap_eV": 0.0, "states_at_fermi_level_per_eV_per_atom": 0.42, "unenhanced_sommerfeld_coefficient_mJ_per_K2_per_mol_of_atoms": 1.0, "density_g_per_cm3": 6.54, "volume_Å3_per_atom": 27.52, "magnetic_order": "none", "dimensions_of_bonding": 3, "is_polar": true, "nearest_neighbours_Å": {"In–Si": 2.59, "In–In": 2.71, "La–In": 3.36, "La–Si": 3.37}, "neighbours": {"La1": "8 In (2 at 3.36, 4 at 3.48 and 2 at 3.54 Å) and 4 Si at 3.45 Å", "La2": "2 Si at 3.37 Å and 10 In (4 at 3.45, 4 at 3.54 and 2 at 3.65 Å)", "In1": "2 Si at 2.63 Å, 1 In at 2.74 Å and 6 La (2 at 3.36 and 4 at 3.45 Å)", "In2": "3 In (2 at 2.71 and 1 at 2.74 Å) and 6 La at 3.54 Å", "In3": "1 Si at 2.59 Å, 2 In at 2.71 Å and 6 La (4 at 3.48 and 2 at 3.65 Å)", "Si": "3 In (1 at 2.59 and 2 at 2.63 Å) and 6 La (2 at 3.37 and 4 at 3.45 Å)"}, "lowest_mixture_of_other_formulas": [{"formula": "La2InSi2", "space_group": "Pbam", "share_of_atoms": 0.417, "formation_energy_eV_per_atom": -0.769, "structure_is_from": "the Materials Project"}, {"formula": "LaIn3", "space_group": "P6_3/mmc", "share_of_atoms": 0.333, "formation_energy_eV_per_atom": -0.598, "structure_is_by_analogy": true}, {"formula": "LaIn2", "space_group": "Imma", "share_of_atoms": 0.25, "formation_energy_eV_per_atom": -0.67, "structure_is_from": "the Materials Project"}], "energy_above_that_mixture_meV_per_atom": 63}, "structure": {"cell": {"a": 4.626, "b": 4.457, "c": 8.008}, "sites": [["La", "1a", 0, 0, 0], ["La", "1c", 0.5, 0, 0.4714], ["In", "1b", 0, 0.5, 0.3135], ["In", "1b", 0, 0.5, 0.6561], ["In", "1d", 0.5, 0.5, 0.8329], ["Si", "1d", 0.5, 0.5, 0.1561]], "relaxed_in": "r²SCAN", "before_relaxation": {"source": "a guess, made by putting other elements into a known structure and scaling its cell", "space_group": "Pmm2", "cell": {"a": 4.536, "b": 4.59, "c": 7.854}, "sites": [["La", "1a", 0, 0, 0], ["La", "1c", 0.5, 0, 0.4839], ["In", "1b", 0, 0.5, 0.3233], ["In", "1b", 0, 0.5, 0.6612], ["In", "1d", 0.5, 0.5, 0.83], ["Si", "1d", 0.5, 0.5, 0.1579]]}}, "notes_on_the_results": {"notes": ["No lower state came from starting with parallel or opposed spins."]}, "run_times": {"relaxation_and_ground_state": ["The learned potential PET-MAD, first guess at the structure, which DFT may not use (6 atoms): 14 s on 4 vCPUs (AMD EPYC).", "r²SCAN single point, 10 runs: from 9 s (6 atoms, 224 k-points, light settings) to 27 s (12 atoms, 112 k-points, spin-polarised, light settings) on 4 vCPUs (AMD EPYC), summing to 3.1 min.", "r²SCAN single point, 2 runs (12 atoms, 96 k-points, spin-polarised, light settings): 10 to 11 s each on 16 vCPUs (AMD EPYC).", "r²SCAN relaxation (6 atoms, 252 k-points, 6 steps): 22 s on 4 vCPUs (AMD EPYC).", "r²SCAN single point with band energies (6 atoms, 280 k-points, bands at 219 k-points): 9 s on 16 vCPUs (AMD EPYC).", "Together these used 23 vCPU-minutes."]}}